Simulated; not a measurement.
{"formula": "YMg6Ag6", "space_group": "Immm", "property": "Bader charges", "method": {"name": "r²SCAN, with Bader's analysis of the density", "program": "our DFT code", "known_error": "In our tests on over 100 crystals, our DFT code's and VASP's mean charges of an element differed by 0.01 e in the median, and by about 0.3 e at most, in perchlorates, where our DFT code's match a calculation with all the electrons."}, "notes": ["Sites are numbered by element in the order of the structure's list, and are given only where an element's atoms differ by 0.05 e or more.", "A Bader charge is not an oxidation state: in a salt it's usually smaller, and in an alloy it also counts how the atoms share the space.", "Our own script averages the atoms' charges, and gives any maximum of the density on a bond between two like atoms of a non-metal or metalloid to those atoms.", "Electrons between the atoms, as in an electride, count as an atom's unless the density has a maximum there."], "values": {"mean_charges_e": {"Y": 1.51, "Mg": 1.29, "Ag": -1.54}, "charges_of_unlike_sites_e": {"Mg1": 1.15, "Mg2": 1.32, "Mg3": 1.4, "Ag1": -1.42, "Ag2": -1.6}, "mean_basin_volumes_Å3": {"Y": 19.7, "Mg": 9.3, "Ag": 30.4}, "electrons_outside_the_atoms_per_formula_unit": 0.04}, "structure": {"cell": {"a": 5.568, "b": 9.478, "c": 9.79}, "sites": [["Y", "2a", 0, 0, 0], ["Mg", "4g", 0, 0.3419, 0], ["Mg", "4i", 0, 0, 0.3468], ["Mg", "4j", 0.5, 0, 0.1932], ["Ag", "4h", 0, 0.2776, 0.5], ["Ag", "8k", 0.25, 0.25, 0.25]], "relaxed_in": "r²SCAN", "starting_structure": "a calculated one from the Alexandria database"}, "ground_state": {"method": "r²SCAN", "program": "our DFT code", "energy_above_hull_meV_per_atom": 60, "magnetic_order": "none"}, "notes_on_the_results": {"notes": ["The density has maxima away from the nuclei, whose 0.04 electrons per formula unit belong to no atom."]}, "run_times": {"this_property": ["Our DFT code, r²SCAN single point with Bader charges (13 atoms, 360 k-points): 19 s on 16 vCPUs (Intel Xeon)."]}}